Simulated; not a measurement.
{"formula": "HfNiCuZn", "space_group": "F-43m", "property": "optical response and colour of a metal", "method": {"name": "r²SCAN", "program": "dft", "known_error": "In our tests on 21 metals, its reflectance near 633 nm missed the measured one by 4 percentage points in the median, but by 19 to 28 in copper, TiN and AuAl₂, and in an earlier test by 38 in VN."}, "notes": ["The spectrum is that of independent particles, without local fields or spin–orbit coupling. The free electrons' damping isn't calculated, but taken as 0.1 eV. The transitions between bands are smeared by 0.1 eV, and their lifetimes, which would smooth peaks and dips, are left out.", "A reflectance is a flat surface's at normal incidence, and the colour is that of its mirror reflection in daylight. They and ε are means over polarisations. The film is free-standing and has that mean ε, and the sunlight is AM1.5G. The sphere is far smaller than the wavelength, and a value for a range is a mean over photon energy. The dip is the lowest clear local minimum from 390 to 750 nm, and its place is only rough.", "r²SCAN puts the filled d bands of Cu too high, so any transitions from them begin too low, in a true metal by some tenths of an eV.", "The lowest plasmon is taken as the first energy at which ε₁ rises through zero with an ε₂ under 2, or under 5 if that zero is sharp. The strongest peak of energy loss can lie far higher. Over 8 eV ε₁ often grazes zero, so the plasmon can be many eV wide, and another zero could have counted. Its energy hasn't been tested against measurement."], "values": {"unscreened_plasma_energy_of_free_electrons_eV": 4.76, "lowest_plasmon_eV": 14.34, "interband_onset_eV": null, "reflectance_percent": {"450 nm": 31, "550 nm": 52, "633 nm": 52, "650 nm": 51}, "permittivity_at_633_nm": {"ε1": -1.8, "ε2": 15}, "dip_in_reflectance": {"wavelength_nm": 450, "reflectance_percent": 31}, "interband_ε2": {"0.5 eV": 73, "0.75 eV": 65, "1 eV": 34, "1.25 eV": 19, "1.5 eV": 13, "2 eV": 15, "3 eV": 8.7, "5 eV": 14}, "plasmonic_quality_−ε1/ε2_at_633_nm": 0.12, "colour_CIELAB": {"L*": 76, "a*": -2, "b*": 20, "C*": 20}, "sunlight_absorbed_by_an_opaque_piece_percent": 41, "daylight_through_a_10_nm_film_percent": 36, "absorption_of_a_small_sphere_in_water_um2_per_um3": {"400 to 700 nm": 20, "700 to 1350 nm": 6.9}, "mean_interband_ε2_from_800_to_2500_nm": 40}, "structure": {"cell": {"a": 6.069}, "sites": [["Hf", "4a", 0, 0, 0], ["Ni", "4c", 0.25, 0.25, 0.25], ["Cu", "4d", 0.75, 0.75, 0.75], ["Zn", "4b", 0.5, 0.5, 0.5]], "relaxed_in": "r²SCAN", "starting_structure": "a calculated one from the Open Quantum Materials Database"}, "ground_state": {"method": "r²SCAN", "program": "dft", "energy_above_hull_meV_per_atom": 53, "magnetic_order": "none"}, "notes_on_the_results": {"notes": ["The mean ε₁ first rises through zero at 2.52 eV, but with an ε₂ of 7.8 that is too damped to count as a plasmon. The lowest zero that is sharp, or has little loss, is the plasmon at 14.34 eV.", "Up to 8 eV, the mean ε₂ of the transitions between bands has local peaks of 14 at 3.6 eV, 14 at 5.0 eV and 8.0 at 6.6 eV. It is already over 1 at 0.3 eV, the lowest energy that is looked at, so no onset is given. A clear window, in which it stays under 1 just above the plasmon, is looked for only where the plasmon lies under 5 eV.", "Between 0.5 and 5 eV, a small sphere of it in water absorbs with its most prominent peak at 2.48 eV, where its cross-section for each volume is 29 μm² per μm³ and ε is −0.53 + 8.0i. By 5 eV that cross-section has risen further, to 38. The sphere's plasmon needs ε₁ near −3.5 and a small ε₂."]}, "run_times": {"this_property": ["r²SCAN single point with independent-particle optics (4 atoms, 1,024 k-points, 68 bands, k·p interpolation between the k-points): 31 s on 4 vCPUs (AMD EPYC)."]}}